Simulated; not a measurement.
{"formula": "Cu2ZnGe0.25Sn0.75S4", "space_group": "I-42m", "property": "random alloy", "of": {"alloy": "Cu2ZnGe1-xSnxS4", "x": 0.75}, "method": {"name": "r²SCAN on a special quasirandom cell of 128 atoms, at 0 K and without the entropy of mixing; the gap is HSE06's without spin–orbit coupling, self-consistent on one k-point, plus what a dense mesh adds in the end members, and with degenerate band edges averaged", "program": "The DFT code, and icet 4.0 for the arrangement", "known_error": "In our tests on 80 compounds of Cu or Ag, HSE06 missed the measured gap by 0.35 eV on average, and was usually too narrow."}, "notes": ["In our tests two codes' mixing energies differed by up to 1.3 meV per atom, which here would be 0.06 eV in the interaction parameter.", "The cell holds only 4 Ge atoms, so it is a rough stand-in for a random alloy, above all for the bowing.", "The distances are means over each shared site's 4 nearest atoms.", "The formation energy is relative to fcc Cu, hcp Zn, diamond Ge, grey Sn and orthorhombic S₈.", "Coordinates of k are in the reciprocal axes of the conventional cell."], "structure": {"cell": {"a": 5.372, "c": 10.804}, "sites": [["Cu", "4d", 0, 0.5, 0.25], ["Zn", "2a", 0, 0, 0], [{"Ge": 0.25, "Sn": 0.75}, "2b", 0, 0, 0.5], ["S", "8i", 0.2538, 0.2538, 0.3686]], "relaxed_in": "r²SCAN", "starting_structure": "one between the relaxed Cu2ZnGeS4 and Cu2ZnSnS4, both begun in the structure of Cu2ZnGeS4, which is a calculated one from the Materials Project"}, "values": {"band_gap_eV": 1.26, "band_gap_with_spin_orbit_eV": null, "gap_type": "direct", "valence_top_at": "Γ", "conduction_bottom_at": "Γ", "gaps_to_the_conduction_edge_at_other_points_eV": {"zone-boundary point k = (0.5, 0.5, 0)": 1.63}, "bowing_at_this_x_eV": 0.1, "end_members_gaps_in_this_structure_eV": {"Cu2ZnGeS4": 1.64, "Cu2ZnSnS4": 1.16}, "mixing_energy_meV_per_atom": 2.2, "interaction_parameter_eV_per_shared_site": 0.095, "formation_energy_eV_per_atom": -0.567, "density_g_per_cm3": 4.56, "volume_Å3_per_atom": 19.49, "volume_above_vegards_law_percent": 0.0, "mean_nearest_neighbour_distances_Å": {"Ge–S": 2.27, "Sn–S": 2.43}}, "ground_state": {"method": "r²SCAN", "program": "dft", "energy_above_hull_meV_per_atom": 8}, "notes_on_the_results": {"notes": ["The gap with spin–orbit coupling has no value, since an end member's gap in r²SCAN is too narrow for the coupling's change to be told. Taken as it stands, the coupling's change of −0.02 eV would give 1.24 eV.", "Among measured and predicted phases the hull is of Cu3SnS4 (I-42m), ZnS (F-43m), Cu3GeS4 (I-42m) and SnS (Pnma), and lies 6 meV per atom below the end members in this structure, from which the mixing energy is taken.", "The structure is the supercell's average, in Cu2ZnGeS4's symmetry, and the atoms lie up to 0.13 Å from its sites. A learned potential took the relaxation's first steps, and DFT finished it."]}, "run_times": {"this_property": ["r²SCAN single point, 10 runs (8 atoms): from 7 s (245 k-points) to 20 s (75 k-points, spin-polarised) on 4 vCPUs, summing to 1.9 min.", "r²SCAN relaxation, 2 runs (8 atoms, 147 k-points, 4 steps): 9 to 15 s each on 4 vCPUs.", "r²SCAN relaxation (128 atoms, 2×2×2 k-mesh, 4 steps): 3.0 min on 16 vCPUs (AMD EPYC).", "r²SCAN single point with band energies, 7 runs (8 atoms): from 4 s (147 k-points, bands at 3 k-points) to 20 s (147 k-points, bands at 90 k-points) on 4 vCPUs, summing to 77 s.", "r²SCAN single point with band energies (128 atoms, 1 k-point, bands at 2 k-points): 47 s on 16 vCPUs (AMD EPYC).", "The learned potential PET-MAD, first guess at the structure, which DFT may not use (8 atoms): 11 s on 4 vCPUs (Intel Xeon).", "The learned potential PET-MAD, relaxations of the shaken end members, with the choice of their supercell (128 atoms): 43 s on 4 vCPUs (Intel Xeon).", "HSE06 single point with band energies, 4 runs (8 atoms, bands at 2 k-points): from 21 s (16 k-points) to 39 s (5×5×5 k-mesh) on 16 vCPUs (AMD EPYC), summing to 2.0 min.", "icet and the learned potential PET-MAD, search for a special quasirandom structure, and its relaxation to start DFT from (128 atoms): 59 s on 4 vCPUs (AMD EPYC).", "r²SCAN+SOC single point with band energies, 2 runs (8 atoms, 16 k-points, bands at 2 k-points): 19 to 20 s each on 4 vCPUs (AMD EPYC).", "HSE06 single point with unfolded bands (128 atoms, 1 k-point, bands at 2 k-points): 37 min on 32 vCPUs (AMD EPYC).", "Together these used 22 vCPU-hours.", "Its runs, timed or not, include those on its pure end members."]}}